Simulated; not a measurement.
{"formula": "Ag3Zn2F8", "space_group": "C2/m", "property": "magnetic ordering temperature, exchange couplings and magnons", "method": {"name": "r²SCAN fit to collinear orders' energies, with a classical Monte Carlo", "program": "The DFT code and UppASD 6.0.2", "known_error": "Our tests had too few crystals with such spins to give its error."}, "notes": ["These values belong to the calculated collinear order, which may well not be the real one, and another order would have others.", "The couplings are from the energies of collinear orders, with the relaxed crystal held. 19 runs were made, in cells of up to 26 atoms. The k-meshes have 48 to 120 points.", "The Curie–Weiss temperature is much rougher than an ordering temperature, and can have the wrong sign where couplings compete.", "A coupling's neighbours are the number of such pairs that an atom of its first site has, on average.", "With the same couplings, quantum spins S would have mean-field and Curie–Weiss temperatures (S + 1)/S times as large as these classical ones.", "An element's sites are numbered as they come in the structure.", "The remaining notes are on the crystal's structure and ground state.", "r²SCAN can choose the wrong magnetic order, or give one to a crystal that really has none."], "caution": "The crystal's structure or ground state is in some doubt; see the notes after the results.", "values": {"curie_temperature_K": null, "mean_field_temperature_K": null, "curie_weiss_temperature_K": 262, "model_keeps_the_order": null, "magnon_bandwidth_meV": null, "mean_spins_with_what_they_induce_μB": {"Ag2": 0.5}, "chief_couplings": [{"pair": "Ag2–Ag2", "distance_Å": 3.04, "neighbours": 1, "J_meV": 4.7}, {"pair": "Ag2–Ag2", "distance_Å": 3.39, "neighbours": 1, "J_meV": 64.8}, {"pair": "Ag2–Ag2", "distance_Å": 6.25, "neighbours": 2, "J_meV": -0.39}, {"pair": "Ag2–Ag2", "distance_Å": 6.43, "neighbours": 2, "J_meV": -0.9}, {"pair": "Ag2–Ag2", "distance_Å": 7.03, "neighbours": 4, "J_meV": 0.17}]}, "structure": {"cell": {"a": 12.191, "b": 6.434, "c": 5.227, "beta": 113.53}, "sites": [["Ag", "2a", 0, 0, 0], ["Ag", "4h", 0, 0.2364, 0.5], ["Zn", "4i", 0.2628, 0, 0.9924], ["F", "4i", 0.1441, 0, 0.5921], ["F", "4i", 0.3774, 0, 0.3963], ["F", "8j", 0.1538, 0.2348, 0.0482]], "relaxed_in": "r²SCAN", "starting_structure": "a calculated one from the Alexandria database"}, "ground_state": {"method": "r²SCAN", "program": "dft", "energy_above_hull_meV_per_atom": 93, "magnetic_order": "ferromagnetic", "kind_of_order_is_decided_in_this_method": false}, "notes_on_the_results": {"notes": ["They are fitted to E = −Σ J e·e over pairs of unit vectors, so a positive J favours parallel spins. There are 10 couplings, out to 7.0 Å, which take in those of longer bonds. Of the couplings, 5 are too small to tell from none, and taken as none. The fit misses the energies by 0.23 meV per spin, where those energies span 71 meV per spin. Divalent silver is like divalent copper, for which KCuF₃ came out over four times too warm, and it has hardly been tested here.", "All of one atom's couplings add up to: Ag2 +67.6 meV.", "Cooled in UppASD, the model ends in a spiral or canted state, 0.08 meV per spin below this order. That gain is 0.2% of the cooled state's energy. In that state the Ag2–Ag2 pairs at 6.25 Å that are parallel in this order have a mean cosine of −0.97, and the Ag2–Ag2 pairs at 7.03 Å that are parallel in this order have a mean cosine of −0.97. The gain is under twice what the fit misses its own energies by, so it doesn't show which state is really lower.", "In a classical Monte Carlo (UppASD) it is disordered even at a twenty-fifth of the 262 K of mean field, so no ordering temperature or magnons are given. Its couplings of over a twentieth of the strongest join the spins only into chains.", "The remaining notes are on the crystal's structure and ground state.", "The magnetic order is undecided, since the lowest states are too close to rank with confidence.", "Without a U, the gap in r²SCAN of a compound with moments on an open d shell can be several times too narrow."]}, "run_times": {"this_property": ["r²SCAN single point, 19 runs (spin-polarised): from 8 s (13 atoms, 120 k-points) to 35 s (26 atoms, 64 k-points) on 16 vCPUs (AMD EPYC), summing to 5.5 min.", "UppASD, classical Heisenberg Monte Carlo temperature scan with the model's ground state (2 spins and 10 couplings per cell, supercells of some thousands of spins): 19 s on 16 vCPUs (AMD EPYC).", "Together these used 94 vCPU-minutes."]}}